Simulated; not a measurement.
{"series": "Ions by the loss of X from GaX2, in the gas", "what_changes": "the ligand X", "about": "These values are gathered from the members' own records, and the series may have further members that aren't given here. A pair of members is compared in the methods that have both. The methods disagree on it if two put it in opposite orders, each by more than any stated margin, and it's otherwise too close to tell if one is within that margin. Signs are counted likewise. A percentage is null where the mean size is within the margin. Agreement between methods doesn't show that they're right.", "quantities": [{"quantity": "the threshold at 0 K of dissociative attachment, with the electron on what is lost, in eV", "methods_and_checks": ["A threshold is the least energy that an electron has to bring for the parts at rest, with no barrier or resonance calculated, and a negative one means that the step gives out energy. Single points in PySCF, in a triple-zeta basis with diffuse functions (quadruple zeta for CCSD(T)), on ωB97X-D3(BJ) structures, with a shared spin–orbit shift and, unless the value is vertical, zero-point energy. A member may never have been made. Each ion has the lowest form that any start reached. Other isomers weren't searched for, and may lie lower. Thresholds of attachment aren't checked against measurements."], "members": [{"member": "e⁻ + Ga(allyl)2 → Ga(allyl) + allyl⁻ (X = allyl, allyl)", "ωB97M-V": 0.07, "PBE0-D3(BJ)": 0.19, "r²SCAN-D4": 0.18, "B2GP-PLYP-D3(BJ)": 0.17, "CCSD(T)": 0.17}, {"member": "e⁻ + GaH2 → GaH + H⁻ (X = H)", "ωB97M-V": 0.86, "PBE0-D3(BJ)": 1.09, "r²SCAN-D4": 1.17, "B2GP-PLYP-D3(BJ)": 1.12, "CCSD(T)": 0.91}, {"member": "e⁻ + GaMe2 → GaMe + CH3⁻ (X = Me)", "ωB97M-V": 1.31, "PBE0-D3(BJ)": 1.52, "r²SCAN-D4": 1.55, "B2GP-PLYP-D3(BJ)": 1.43, "CCSD(T)": 1.3}, {"member": "e⁻ + GaEt2 → GaEt + C2H5⁻ (X = Et)", "ωB97M-V": 1.44, "PBE0-D3(BJ)": 1.66, "r²SCAN-D4": 1.69, "B2GP-PLYP-D3(BJ)": 1.57, "CCSD(T)": 1.45}, {"member": "e⁻ + Ga(iPr)2 → Ga(iPr) + iPr⁻ (X = iPr, isopropyl)", "ωB97M-V": 1.32, "PBE0-D3(BJ)": 1.48, "r²SCAN-D4": 1.5, "B2GP-PLYP-D3(BJ)": 1.43, "CCSD(T)": 1.34}, {"member": "e⁻ + Ga(tBu)2 → Ga(tBu) + tBu⁻ (X = tBu, tert-butyl)", "ωB97M-V": 1.09, "PBE0-D3(BJ)": 1.19, "r²SCAN-D4": 1.19, "B2GP-PLYP-D3(BJ)": 1.16}, {"member": "e⁻ + Ga(CF3)2 → Ga(CF3) + CF3⁻ (X = CF3, trifluoromethyl)", "ωB97M-V": -0.7, "PBE0-D3(BJ)": -0.38, "r²SCAN-D4": -0.3, "B2GP-PLYP-D3(BJ)": -0.57}, {"member": "e⁻ + Ga(vinyl)2 → Ga(vinyl) + C2H3⁻ (X = vinyl, vinyl)", "ωB97M-V": 1.0, "PBE0-D3(BJ)": 1.26, "r²SCAN-D4": 1.29, "B2GP-PLYP-D3(BJ)": 1.19, "CCSD(T)": 1.06}, {"member": "e⁻ + Ga(SiH3)2 → Ga(SiH3) + SiH3⁻ (X = SiH3, silyl)", "ωB97M-V": -0.02, "PBE0-D3(BJ)": 0.2, "r²SCAN-D4": 0.29, "B2GP-PLYP-D3(BJ)": 0.24, "CCSD(T)": 0.04}, {"member": "e⁻ + GaF2 → GaF + F⁻ (X = F)", "ωB97M-V": -0.52, "PBE0-D3(BJ)": -0.34, "r²SCAN-D4": -0.19, "B2GP-PLYP-D3(BJ)": -0.43, "CCSD(T)": -0.45}, {"member": "e⁻ + GaCl2 → GaCl + Cl⁻ (X = Cl)", "ωB97M-V": -1.62, "PBE0-D3(BJ)": -1.41, "r²SCAN-D4": -1.33, "B2GP-PLYP-D3(BJ)": -1.5, "CCSD(T)": -1.57}, {"member": "e⁻ + GaBr2 → GaBr + Br⁻ (X = Br)", "ωB97M-V": -1.8, "PBE0-D3(BJ)": -1.6, "r²SCAN-D4": -1.53, "B2GP-PLYP-D3(BJ)": -1.67, "CCSD(T)": -1.79}, {"member": "e⁻ + GaI2 → GaI + I⁻ (X = I)", "ωB97M-V": -2.0, "PBE0-D3(BJ)": -1.77, "r²SCAN-D4": -1.72, "B2GP-PLYP-D3(BJ)": -1.81, "CCSD(T)": -1.97}, {"member": "e⁻ + Ga(NCO)2 → Ga(NCO) + NCO⁻ (X = NCO, isocyanato)", "ωB97M-V": -1.54, "PBE0-D3(BJ)": -1.3, "r²SCAN-D4": -1.18, "B2GP-PLYP-D3(BJ)": -1.42, "CCSD(T)": -1.54}, {"member": "e⁻ + Ga(NH2)2 → Ga(NH2) + NH2⁻ (X = NH2, amido)", "ωB97M-V": 0.89, "PBE0-D3(BJ)": 1.1, "r²SCAN-D4": 1.14, "B2GP-PLYP-D3(BJ)": 0.99, "CCSD(T)": 0.9}, {"member": "e⁻ + Ga(NMe2)2 → Ga(NMe2) + NMe2⁻ (X = NMe2, dimethylamido)", "ωB97M-V": 0.48, "PBE0-D3(BJ)": 0.6, "r²SCAN-D4": 0.64, "B2GP-PLYP-D3(BJ)": 0.61, "CCSD(T)": 0.59}, {"member": "e⁻ + Ga(NEtMe)2 → Ga(NEtMe) + NEtMe⁻ (X = NEtMe, ethylmethylamido)", "ωB97M-V": 0.37, "PBE0-D3(BJ)": 0.48, "r²SCAN-D4": 0.51, "B2GP-PLYP-D3(BJ)": 0.49}, {"member": "e⁻ + Ga(NEt2)2 → Ga(NEt2) + NEt2⁻ (X = NEt2, diethylamido)", "ωB97M-V": 0.29, "PBE0-D3(BJ)": 0.4, "r²SCAN-D4": 0.42, "B2GP-PLYP-D3(BJ)": 0.41}, {"member": "e⁻ + Ga(OH)2 → Ga(OH) + OH⁻ (X = OH, hydroxo)", "ωB97M-V": 0.35, "PBE0-D3(BJ)": 0.56, "r²SCAN-D4": 0.66, "B2GP-PLYP-D3(BJ)": 0.42, "CCSD(T)": 0.37}, {"member": "e⁻ + Ga(OMe)2 → Ga(OMe) + OCH3⁻ (X = OMe, methoxo)", "ωB97M-V": -0.07, "PBE0-D3(BJ)": 0.07, "r²SCAN-D4": 0.17, "B2GP-PLYP-D3(BJ)": 0.07, "CCSD(T)": 0.01}, {"member": "e⁻ + Ga(OEt)2 → Ga(OEt) + OEt⁻ (X = OEt, ethoxo)", "ωB97M-V": -0.16, "PBE0-D3(BJ)": -0.02, "r²SCAN-D4": 0.06, "B2GP-PLYP-D3(BJ)": -0.03, "CCSD(T)": -0.08}, {"member": "e⁻ + Ga(OiPr)2 → Ga(OiPr) + OiPr⁻ (X = OiPr, isopropoxo)", "ωB97M-V": -0.22, "PBE0-D3(BJ)": -0.07, "r²SCAN-D4": 0.01, "B2GP-PLYP-D3(BJ)": -0.1}, {"member": "e⁻ + Ga(O2CH)2 → Ga(O2CH) + O2CH⁻ (X = O2CH, formato)", "ωB97M-V": -1.18, "PBE0-D3(BJ)": -1.07, "r²SCAN-D4": -0.88, "B2GP-PLYP-D3(BJ)": -1.08, "CCSD(T)": -1.09}, {"member": "e⁻ + Ga(OAc)2 → Ga(OAc) + OAc⁻ (X = OAc, acetato)", "ωB97M-V": -0.93, "PBE0-D3(BJ)": -0.81, "r²SCAN-D4": -0.62, "B2GP-PLYP-D3(BJ)": -0.82}, {"member": "e⁻ + Ga(acac)2 → Ga(acac) + acac⁻ (X = acac, acetylacetonato)", "ωB97M-V": -0.92, "PBE0-D3(BJ)": -0.7, "r²SCAN-D4": -0.51, "B2GP-PLYP-D3(BJ)": -0.74}], "agreement": {"margin": 0.05, "all methods": {"on_each_member's_sign": {"agree": 21, "disagree": 2, "too_close_to_tell": 2}, "on_each_pair's_order": {"agree": 285, "disagree": 3, "too_close_to_tell": 12}}, "PBE0-D3(BJ) against ωB97M-V": {"on_each_member's_sign": {"agree": 22, "disagree": 1, "too_close_to_tell": 2}, "on_each_pair's_order": {"agree": 290, "disagree": 1, "too_close_to_tell": 9}, "mean_difference": 0.182, "mean_absolute_difference_as_percent_of_the_mean_size": 21.5, "mean_absolute_difference_in_changes_between_members_as_percent_of_their_mean_size": 5.4}, "r²SCAN-D4 against ωB97M-V": {"on_each_member's_sign": {"agree": 21, "disagree": 2, "too_close_to_tell": 2}, "on_each_pair's_order": {"agree": 288, "disagree": 2, "too_close_to_tell": 10}, "mean_difference": 0.257, "mean_absolute_difference_as_percent_of_the_mean_size": 30.4, "mean_absolute_difference_in_changes_between_members_as_percent_of_their_mean_size": 8.0}, "B2GP-PLYP-D3(BJ) against ωB97M-V": {"on_each_member's_sign": {"agree": 22, "disagree": 1, "too_close_to_tell": 2}, "on_each_pair's_order": {"agree": 291, "disagree": 1, "too_close_to_tell": 8}, "mean_difference": 0.134, "mean_absolute_difference_as_percent_of_the_mean_size": 15.8, "mean_absolute_difference_in_changes_between_members_as_percent_of_their_mean_size": 4.1}, "CCSD(T) against ωB97M-V": {"on_each_member's_sign": {"agree": 16, "disagree": 0, "too_close_to_tell": 2}, "on_each_pair's_order": {"agree": 149, "disagree": 0, "too_close_to_tell": 4}, "mean_difference": 0.0467, "mean_absolute_difference_as_percent_of_the_mean_size": 5.2, "mean_absolute_difference_in_changes_between_members_as_percent_of_their_mean_size": 3.2}}}, {"quantity": "the threshold at 0 K of dissociative ionisation, in eV", "methods_and_checks": ["A threshold is the least energy that an electron has to bring for the parts at rest, with no barrier or resonance calculated, and a negative one means that the step gives out energy. Single points in PySCF, in a triple-zeta basis with diffuse functions (quadruple zeta for CCSD(T)), on ωB97X-D3(BJ) structures, with a shared spin–orbit shift and, unless the value is vertical, zero-point energy. A member may never have been made. Each ion has the lowest form that any start reached. Other isomers weren't searched for, and may lie lower. The check that follows covers only the members that are marked as within it. On 16 measured thresholds of dissociative ionisation (of halomethanes, three hydrides and three carbonyls), ωB97M-V is off by a mean of 0.25 eV (2.1%), which passes the limit of 3% that was set beforehand, as do its trends."], "members": [{"member": "e⁻ + Ga(allyl)2 → Ga(allyl)⁺ + allyl + 2 e⁻ (X = allyl, allyl)", "ωB97M-V": 7.8, "PBE0-D3(BJ)": 7.82, "r²SCAN-D4": 7.81, "B2GP-PLYP-D3(BJ)": 7.89, "CCSD(T)": 7.99}, {"member": "e⁻ + GaH2 → GaH⁺ + H + 2 e⁻ (X = H)", "ωB97M-V": 10.07, "PBE0-D3(BJ)": 10.03, "r²SCAN-D4": 10.19, "B2GP-PLYP-D3(BJ)": 9.99, "CCSD(T)": 10.13}, {"member": "e⁻ + GaMe2 → GaMe⁺ + CH3 + 2 e⁻ (X = Me)", "ωB97M-V": 9.18, "PBE0-D3(BJ)": 9.17, "r²SCAN-D4": 9.15, "B2GP-PLYP-D3(BJ)": 9.14, "CCSD(T)": 9.24}, {"member": "e⁻ + GaEt2 → GaEt⁺ + C2H5 + 2 e⁻ (X = Et)", "ωB97M-V": 8.57, "PBE0-D3(BJ)": 8.53, "r²SCAN-D4": 8.5, "B2GP-PLYP-D3(BJ)": 8.56, "CCSD(T)": 8.7}, {"member": "e⁻ + Ga(iPr)2 → Ga(iPr)⁺ + iPr + 2 e⁻ (X = iPr, isopropyl)", "ωB97M-V": 8.07, "PBE0-D3(BJ)": 7.99, "r²SCAN-D4": 7.97, "B2GP-PLYP-D3(BJ)": 8.09, "CCSD(T)": 8.27}, {"member": "e⁻ + Ga(tBu)2 → Ga(tBu)⁺ + tBu + 2 e⁻ (X = tBu, tert-butyl)", "ωB97M-V": 7.74, "PBE0-D3(BJ)": 7.61, "r²SCAN-D4": 7.6, "B2GP-PLYP-D3(BJ)": 7.8}, {"member": "e⁻ + Ga(CF3)2 → Ga(CF3)⁺ + CF3 + 2 e⁻ (X = CF3, trifluoromethyl)", "ωB97M-V": 9.65, "PBE0-D3(BJ)": 9.47, "r²SCAN-D4": 9.57, "B2GP-PLYP-D3(BJ)": 9.58}, {"member": "e⁻ + Ga(vinyl)2 → Ga(vinyl)⁺ + C2H3 + 2 e⁻ (X = vinyl, vinyl)", "ωB97M-V": 9.59, "PBE0-D3(BJ)": 9.55, "r²SCAN-D4": 9.51, "B2GP-PLYP-D3(BJ)": 9.65, "CCSD(T)": 9.71}, {"member": "e⁻ + Ga(SiH3)2 → Ga(SiH3)⁺ + SiH3 + 2 e⁻ (X = SiH3, silyl)", "ωB97M-V": 8.82, "PBE0-D3(BJ)": 8.85, "r²SCAN-D4": 8.9, "B2GP-PLYP-D3(BJ)": 8.79, "CCSD(T)": 8.86}, {"member": "e⁻ + GaF2 → GaF⁺ + F + 2 e⁻ (X = F)", "ωB97M-V": 13.44, "PBE0-D3(BJ)": 13.37, "r²SCAN-D4": 13.58, "B2GP-PLYP-D3(BJ)": 13.44, "CCSD(T)": 13.51}, {"member": "e⁻ + GaCl2 → GaCl⁺ + Cl + 2 e⁻ (X = Cl)", "ωB97M-V": 11.89, "PBE0-D3(BJ)": 11.92, "r²SCAN-D4": 12.07, "B2GP-PLYP-D3(BJ)": 11.85, "CCSD(T)": 11.89}, {"member": "e⁻ + GaBr2 → GaBr⁺ + Br + 2 e⁻ (X = Br)", "ωB97M-V": 11.02, "PBE0-D3(BJ)": 11.18, "r²SCAN-D4": 11.34, "B2GP-PLYP-D3(BJ)": 11.1, "CCSD(T)": 11.1}, {"member": "e⁻ + GaI2 → GaI⁺ + I + 2 e⁻ (X = I)", "ωB97M-V": 10.01, "PBE0-D3(BJ)": 10.22, "r²SCAN-D4": 10.33, "B2GP-PLYP-D3(BJ)": 10.12, "CCSD(T)": 10.06}, {"member": "e⁻ + Ga(NCO)2 → Ga(NCO)⁺ + NCO + 2 e⁻ (X = NCO, isocyanato)", "ωB97M-V": 11.8, "PBE0-D3(BJ)": 11.82, "r²SCAN-D4": 11.85, "B2GP-PLYP-D3(BJ)": 11.96, "CCSD(T)": 11.92}, {"member": "e⁻ + Ga(NH2)2 → Ga(NH2)⁺ + NH2 + 2 e⁻ (X = NH2, amido)", "ωB97M-V": 10.06, "PBE0-D3(BJ)": 10.08, "r²SCAN-D4": 10.2, "B2GP-PLYP-D3(BJ)": 10.15, "CCSD(T)": 10.22}, {"member": "e⁻ + Ga(NMe2)2 → Ga(NMe2)⁺ + NMe2 + 2 e⁻ (X = NMe2, dimethylamido)", "ωB97M-V": 8.32, "PBE0-D3(BJ)": 8.29, "r²SCAN-D4": 8.36, "B2GP-PLYP-D3(BJ)": 8.5, "CCSD(T)": 8.62}, {"member": "e⁻ + Ga(NEtMe)2 → Ga(NEtMe)⁺ + NEtMe + 2 e⁻ (X = NEtMe, ethylmethylamido)", "ωB97M-V": 8.22, "PBE0-D3(BJ)": 8.18, "r²SCAN-D4": 8.25, "B2GP-PLYP-D3(BJ)": 8.41}, {"member": "e⁻ + Ga(NEt2)2 → Ga(NEt2)⁺ + NEt2 + 2 e⁻ (X = NEt2, diethylamido)", "ωB97M-V": 8.14, "PBE0-D3(BJ)": 8.08, "r²SCAN-D4": 8.17, "B2GP-PLYP-D3(BJ)": 8.34}, {"member": "e⁻ + Ga(OH)2 → Ga(OH)⁺ + OH + 2 e⁻ (X = OH, hydroxo)", "ωB97M-V": 11.68, "PBE0-D3(BJ)": 11.63, "r²SCAN-D4": 11.77, "B2GP-PLYP-D3(BJ)": 11.73, "CCSD(T)": 11.81}, {"member": "e⁻ + Ga(OMe)2 → Ga(OMe)⁺ + OCH3 + 2 e⁻ (X = OMe, methoxo)", "note": "ωB97M-V is 0.39 eV from CCSD(T) for this value, so the main value is unsure.", "ωB97M-V": 10.3, "PBE0-D3(BJ)": 10.29, "r²SCAN-D4": 10.51, "B2GP-PLYP-D3(BJ)": 10.64, "CCSD(T)": 10.69}, {"member": "e⁻ + Ga(OEt)2 → Ga(OEt)⁺ + OEt + 2 e⁻ (X = OEt, ethoxo)", "note": "ωB97M-V is 0.43 eV from CCSD(T) for this value, so the main value is unsure. OEt keeps 1 imaginary mode, of up to 64i cm⁻¹, which pushing the atoms that way didn't remove.", "ωB97M-V": 10.18, "PBE0-D3(BJ)": 10.14, "r²SCAN-D4": 10.35, "B2GP-PLYP-D3(BJ)": 10.54, "CCSD(T)": 10.61}, {"member": "e⁻ + Ga(OiPr)2 → Ga(OiPr)⁺ + OiPr + 2 e⁻ (X = OiPr, isopropoxo)", "ωB97M-V": 10.35, "PBE0-D3(BJ)": 10.21, "r²SCAN-D4": 10.3, "B2GP-PLYP-D3(BJ)": 10.55}, {"member": "e⁻ + Ga(O2CH)2 → Ga(O2CH)⁺ + O2CH + 2 e⁻ (X = O2CH, formato)", "ωB97M-V": 11.67, "PBE0-D3(BJ)": 11.5, "r²SCAN-D4": 11.5, "B2GP-PLYP-D3(BJ)": 11.81, "CCSD(T)": 11.84}, {"member": "e⁻ + Ga(OAc)2 → Ga(OAc)⁺ + OAc + 2 e⁻ (X = OAc, acetato)", "ωB97M-V": 11.28, "PBE0-D3(BJ)": 11.05, "r²SCAN-D4": 11.02, "B2GP-PLYP-D3(BJ)": 11.24}, {"member": "e⁻ + Ga(acac)2 → Ga(acac)⁺ + acac + 2 e⁻ (X = acac, acetylacetonato)", "ωB97M-V": 9.78, "PBE0-D3(BJ)": 9.81, "r²SCAN-D4": 9.96, "B2GP-PLYP-D3(BJ)": 9.92}], "agreement": {"margin": 0.05, "all methods": {"on_each_member's_sign": {"agree": 25, "disagree": 0}, "on_each_pair's_order": {"agree": 288, "disagree": 7, "too_close_to_tell": 5}}, "PBE0-D3(BJ) against ωB97M-V": {"on_each_member's_sign": {"agree": 25, "disagree": 0}, "on_each_pair's_order": {"agree": 291, "disagree": 4, "too_close_to_tell": 5}, "mean_difference": -0.0336, "mean_absolute_difference_as_percent_of_the_mean_size": 0.8, "mean_absolute_difference_in_changes_between_members_as_percent_of_their_mean_size": 6.0}, "r²SCAN-D4 against ωB97M-V": {"on_each_member's_sign": {"agree": 25, "disagree": 0}, "on_each_pair's_order": {"agree": 291, "disagree": 2, "too_close_to_tell": 7}, "mean_difference": 0.0452, "mean_absolute_difference_as_percent_of_the_mean_size": 1.2, "mean_absolute_difference_in_changes_between_members_as_percent_of_their_mean_size": 9.7}, "B2GP-PLYP-D3(BJ) against ωB97M-V": {"on_each_member's_sign": {"agree": 25, "disagree": 0}, "on_each_pair's_order": {"agree": 291, "disagree": 3, "too_close_to_tell": 6}, "mean_difference": 0.0864, "mean_absolute_difference_as_percent_of_the_mean_size": 1.1, "mean_absolute_difference_in_changes_between_members_as_percent_of_their_mean_size": 7.7}, "CCSD(T) against ωB97M-V": {"on_each_member's_sign": {"agree": 18, "disagree": 0}, "on_each_pair's_order": {"agree": 148, "disagree": 0, "too_close_to_tell": 5}, "mean_difference": 0.15, "mean_absolute_difference_as_percent_of_the_mean_size": 1.5, "mean_absolute_difference_in_changes_between_members_as_percent_of_their_mean_size": 7.1}}}, {"quantity": "the threshold at 0 K of dissociative attachment, with the electron on what remains, in eV", "methods_and_checks": ["A threshold is the least energy that an electron has to bring for the parts at rest, with no barrier or resonance calculated, and a negative one means that the step gives out energy. Single points in PySCF, in a triple-zeta basis with diffuse functions (quadruple zeta for CCSD(T)), on ωB97X-D3(BJ) structures, with a shared spin–orbit shift and, unless the value is vertical, zero-point energy. A member may never have been made. Each ion has the lowest form that any start reached. Other isomers weren't searched for, and may lie lower. Thresholds of attachment aren't checked against measurements."], "members": [{"member": "e⁻ + Ga(allyl)2 → Ga(allyl)⁻ (rearranged) + allyl (X = allyl, allyl)", "note": "Ga(allyl)⁻ has 1 stretched or broken Ga–C bond (3.02 Å). So this value isn't comparable with an intact ion's.", "ωB97M-V": 0.61, "PBE0-D3(BJ)": 0.52, "r²SCAN-D4": 0.39, "B2GP-PLYP-D3(BJ)": 0.65, "CCSD(T)": 0.63}, {"member": "e⁻ + GaH2 → GaH⁻ + H (X = H)", "ωB97M-V": 1.57, "PBE0-D3(BJ)": 1.47, "r²SCAN-D4": 1.54, "B2GP-PLYP-D3(BJ)": 1.57, "CCSD(T)": 1.52}, {"member": "e⁻ + Ga(CF3)2 → Ga(CF3)⁻ + CF3 (X = CF3, trifluoromethyl)", "ωB97M-V": 0.56, "PBE0-D3(BJ)": 0.45, "r²SCAN-D4": 0.43, "B2GP-PLYP-D3(BJ)": 0.5}, {"member": "e⁻ + Ga(vinyl)2 → Ga(vinyl)⁻ + C2H3 (X = vinyl, vinyl)", "ωB97M-V": 1.71, "PBE0-D3(BJ)": 1.62, "r²SCAN-D4": 1.47, "B2GP-PLYP-D3(BJ)": 1.78, "CCSD(T)": 1.67}, {"member": "e⁻ + Ga(SiH3)2 → Ga(SiH3)⁻ + SiH3 (X = SiH3, silyl)", "ωB97M-V": 0.85, "PBE0-D3(BJ)": 0.82, "r²SCAN-D4": 0.75, "B2GP-PLYP-D3(BJ)": 0.91, "CCSD(T)": 0.79}, {"member": "e⁻ + GaCl2 → GaCl⁻ + Cl (X = Cl)", "ωB97M-V": 1.81, "PBE0-D3(BJ)": 1.84, "r²SCAN-D4": 1.92, "B2GP-PLYP-D3(BJ)": 1.84, "CCSD(T)": 1.77}, {"member": "e⁻ + GaBr2 → GaBr⁻ + Br (X = Br)", "ωB97M-V": 1.14, "PBE0-D3(BJ)": 1.28, "r²SCAN-D4": 1.36, "B2GP-PLYP-D3(BJ)": 1.28, "CCSD(T)": 1.16}, {"member": "e⁻ + GaI2 → GaI⁻ + I (X = I)", "ωB97M-V": 0.44, "PBE0-D3(BJ)": 0.64, "r²SCAN-D4": 0.67, "B2GP-PLYP-D3(BJ)": 0.65, "CCSD(T)": 0.46}, {"member": "e⁻ + Ga(NCO)2 → Ga(NCO)⁻ + NCO (X = NCO, isocyanato)", "ωB97M-V": 1.65, "PBE0-D3(BJ)": 1.71, "r²SCAN-D4": 1.73, "B2GP-PLYP-D3(BJ)": 1.87, "CCSD(T)": 1.7}, {"member": "e⁻ + Ga(O2CH)2 → Ga(O2CH)⁻ (rearranged) + O2CH (X = O2CH, formato)", "note": "Ga(O2CH)⁻ has 1 stretched or broken Ga–O bond (4.10 Å). So this value isn't comparable with an intact ion's.", "ωB97M-V": 2.26, "PBE0-D3(BJ)": 2.07, "r²SCAN-D4": 2.09, "B2GP-PLYP-D3(BJ)": 2.43, "CCSD(T)": 2.38}, {"member": "e⁻ + Ga(OAc)2 → Ga(OAc)⁻ + OAc (X = OAc, acetato)", "ωB97M-V": 2.35, "PBE0-D3(BJ)": 2.12, "r²SCAN-D4": 2.1, "B2GP-PLYP-D3(BJ)": 2.36}, {"member": "e⁻ + Ga(acac)2 → Ga(acac)⁻ + acac (X = acac, acetylacetonato)", "ωB97M-V": 1.62, "PBE0-D3(BJ)": 1.69, "r²SCAN-D4": 1.82, "B2GP-PLYP-D3(BJ)": 1.91}], "agreement": {"margin": 0.05, "all methods": {"on_each_member's_sign": {"agree": 12, "disagree": 0}, "on_each_pair's_order": {"agree": 55, "disagree": 7, "too_close_to_tell": 4}}, "PBE0-D3(BJ) against ωB97M-V": {"on_each_member's_sign": {"agree": 12, "disagree": 0}, "on_each_pair's_order": {"agree": 58, "disagree": 4, "too_close_to_tell": 4}, "mean_difference": -0.0283, "mean_absolute_difference_as_percent_of_the_mean_size": 8.1, "mean_absolute_difference_in_changes_between_members_as_percent_of_their_mean_size": 20.1}, "r²SCAN-D4 against ωB97M-V": {"on_each_member's_sign": {"agree": 12, "disagree": 0}, "on_each_pair's_order": {"agree": 57, "disagree": 5, "too_close_to_tell": 4}, "mean_difference": -0.025, "mean_absolute_difference_as_percent_of_the_mean_size": 11.9, "mean_absolute_difference_in_changes_between_members_as_percent_of_their_mean_size": 28.6}, "B2GP-PLYP-D3(BJ) against ωB97M-V": {"on_each_member's_sign": {"agree": 12, "disagree": 0}, "on_each_pair's_order": {"agree": 56, "disagree": 5, "too_close_to_tell": 5}, "mean_difference": 0.0983, "mean_absolute_difference_as_percent_of_the_mean_size": 7.8, "mean_absolute_difference_in_changes_between_members_as_percent_of_their_mean_size": 16.3}, "CCSD(T) against ωB97M-V": {"on_each_member's_sign": {"agree": 9, "disagree": 0}, "on_each_pair's_order": {"agree": 35, "disagree": 0, "too_close_to_tell": 1}, "mean_difference": 0.00444, "mean_absolute_difference_as_percent_of_the_mean_size": 3.5, "mean_absolute_difference_in_changes_between_members_as_percent_of_their_mean_size": 9.2}}}]}